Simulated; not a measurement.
{"formula": "Ca2PtN2", "space_group": "I4/mmm", "property": "lattice thermal conductivity", "of": {"temperature_K": 600}, "method": {"name": "the phonons' Boltzmann equation with three-phonon, four-phonon and isotope scattering but none by electrons or spins, and wave-like tunnelling between branches, on forces from r²SCAN", "program": "The DFT code, phono3py 4.13 and FourPhonon 1.3, with our own scripts for the force constants", "known_error": "In our test of r²SCAN near 300 K on 44 crystals that are bonded in three dimensions, it lay typically 13% above single crystals' measured values and 50% above polycrystals', and one in ten was off by a factor of 2. None of those was a metal or a magnet, or held hydrogen."}, "notes": ["The crystal is taken as perfectly ordered, and any mixing of its elements on one kind of site, as in a solid solution, would usually lower the conductivity, and greatly if their masses differ widely.", "The conductivity is a mean over directions, for the perfect lattice as it is at 0 K, whether or not that survives to this temperature.", "The force constants were fitted to the forces in 62 randomly displaced supercells, without the long-range forces of Born charges, which need a gap.", "In r²SCAN the crystal has no gap, or one of under 0.1 eV. Heat that electrons carry, which is most of a good metal's, is left out, and so is their scattering of phonons. In our test, InAs, InSb and black phosphorus, whose calculated gaps are under 0.1 eV, came within 13% of their measured conductivities. Cu, TiC and θ-TaN came within 15% of the lattice's part in published calculations that have that scattering, but W was 4 times as high. Al was about 2 to 3.5 times as high as published even without it. TiN, HfN, TaC and NbC, which were checked for their high values, were 4 to 9 times as high as published lattice parts.", "The strongest bonds set the cubic forces' share, which says little of a loosely held atom.", "The carriers' medians are weighted by the heat that each mode carries, and that of the free path needn't be the product of the other two. These medians follow whichever modes still carry the heat, so more scattering can raise them.", "Branches are counted from the lowest at each wavevector.", "The phonons' mesh has 2,890 wavevectors, and a listed mode's share of the heat is that of all its equivalent wavevectors together. The modes nearest Γ also stand for the longer waves that the mesh misses, so their shares, and those of the lowest frequencies, depend on the mesh.", "Tunnelling between branches is in the conductivity, and is left out of the shares of the heat and of the medians.", "The heat capacity and the diffusivity too are the vibrations' alone.", "The supercells' electrons are smeared by 0.2 eV, which weakens any anomaly that comes from the Fermi surface.", "Wavevectors q are in the reciprocal axes of the conventional cell.", "The values leave out spin–orbit coupling.", "The remaining notes are on the crystal's structure and ground state.", "The magnetic orders were compared without spin–orbit coupling, which is strong on Pt, and can change which is lowest.", "r²SCAN can choose the wrong magnetic order, or give one to a crystal that really has none."], "caution": "Some of these results are doubtful; see the notes after them.", "structure": {"cell": {"a": 3.59, "c": 12.476}, "sites": [["Ca", "4e", 0, 0, 0.3474], ["Pt", "2a", 0, 0, 0], ["N", "4e", 0, 0, 0.1533]], "relaxed_in": "r²SCAN", "starting_structure": "a calculated one, made by putting other elements into a structure from the Materials Project or the Crystallography Open Database and relaxing it with the learned potential PET-OMat"}, "values": {"conductivity_W_per_m_K": 4.6, "conductivity_by_axis_W_per_m_K": {"a": 4.1, "b": 4.1, "c": 5.5}, "isotopically_pure_conductivity_W_per_m_K": 4.6, "conductivity_in_100_nm_grains_W_per_m_K": 3.1, "conductivity_by_axis_within_one_100_nm_grain_W_per_m_K": {"a": 2.8, "b": 2.8, "c": 3.8}, "frequency_below_which_heat_is_carried_in_100_nm_grains_cm-1": {"50%": 76, "90%": 222}, "percent_of_heat_by_the_lowest_three_branches_in_100_nm_grains": 67, "lattice_thermal_diffusivity_mm2_per_s": 1.9, "isochoric_heat_capacity_MJ_per_m3_K": 2.45, "heat_carriers": {"median_free_path_nm": 26, "median_speed_km_per_s": 2.5, "median_lifetime_ps": 9.7, "percent_of_heat_capacity_that_carries_half_the_heat": 1.0}, "frequency_below_which_heat_is_carried_cm-1": {"50%": 61, "90%": 198}, "percent_of_heat_by_frequency_cm-1": {"0 to 25": 14, "25 to 50": 28, "50 to 75": 21, "75 to 100": 13, "100 to 125": 3, "125 to 150": 4, "150 to 175": 3, "175 to 200": 4, "200 to 225": 3, "225 to 250": 2, "over 250": 4}, "percent_of_heat_by_branch": {"1": 31, "2": 18, "3": 29, "4": 6, "5": 4, "6": 2, "7 to 15": 11}, "modes_that_carry_the_most_heat": [{"branch": 3, "at": "q = (1/17, 0, 0)", "equivalent_wavevectors": 4, "frequency_cm-1": 26, "speed_km_per_s": 4.5, "lifetime_ps": 80, "percent_of_heat": 5.0}, {"branch": 3, "at": "q = (1/17, 0, 1/5)", "equivalent_wavevectors": 8, "frequency_cm-1": 41, "speed_km_per_s": 5.6, "lifetime_ps": 23, "percent_of_heat": 3.6}, {"branch": 1, "at": "q = (1/17, 0, 0)", "equivalent_wavevectors": 4, "frequency_cm-1": 15, "speed_km_per_s": 2.7, "lifetime_ps": 160, "percent_of_heat": 3.6}, {"branch": 1, "at": "q = (1/17, 1/17, 0)", "equivalent_wavevectors": 4, "frequency_cm-1": 20, "speed_km_per_s": 2.5, "lifetime_ps": 190, "percent_of_heat": 3.1}, {"branch": 1, "at": "q = (1/17, 1/17, 1/5)", "equivalent_wavevectors": 8, "frequency_cm-1": 25, "speed_km_per_s": 2.6, "lifetime_ps": 74, "percent_of_heat": 2.3}, {"branch": 1, "at": "q = (0, 0, 1/5)", "equivalent_wavevectors": 2, "frequency_cm-1": 15, "speed_km_per_s": 2.8, "lifetime_ps": 160, "percent_of_heat": 1.8}, {"branch": 2, "at": "q = (0, 0, 1/5)", "equivalent_wavevectors": 2, "frequency_cm-1": 15, "speed_km_per_s": 2.8, "lifetime_ps": 160, "percent_of_heat": 1.8}, {"branch": 2, "at": "q = (1/17, 0, 1/5)", "equivalent_wavevectors": 8, "frequency_cm-1": 25, "speed_km_per_s": 3.2, "lifetime_ps": 28, "percent_of_heat": 1.5}], "heat_capacity_weighted_anharmonic_linewidth_percent_of_frequency": 3.0, "cubic_forces_at_classical_thermal_displacements_percent_of_harmonic": 29, "four_phonon_percent_of_heat_carrying_phonons_scattering": 10, "tunnelling_percent_of_conductivity": 3}, "ground_state": {"method": "r²SCAN", "program": "dft", "energy_above_hull_meV_per_atom": 0, "magnetic_order": "antiferromagnetic"}, "notes_on_the_results": {"notes": ["The forces are those of the antiferromagnetic state that was calculated, at 0 K. Its spins then have less symmetry than the crystal, so the fit averages the force constants over their domains, and misses the harmonic forces by 1.9%. Heat that the spins carry is left out, and so is their scattering of phonons. That scattering would lower the lattice's part, above all where the spins are disordered.", "The conductivity would be 13% higher without four-phonon scattering, and 2% lower in the relaxation-time approximation.", "Our own correction for the longest sound waves, which phono3py's mesh samples poorly, gives 10% of the conductivity.", "The grains' walls are taken to scatter every phonon. The conductivity in grains includes 0.15 W/(m K) of tunnelling, which was calculated again with the walls' scattering added to the modes' widths. The values by axis within one grain include tunnelling.", "Tunnelling isn't calculated again for the mean values without four-phonon scattering and with one isotope of each element, but is held at 0.15 W/(m K).", "By the fitted force constants, the lowest optical mode at Γ is 151 cm⁻¹, moving the atoms mostly perpendicular to c, with 62% of its kinetic energy on Ca and 34% on Pt; and the lowest mode of the waves that double the cell, at the zone-boundary point q = (0, 0, 1), is 63 cm⁻¹, moving the atoms mostly perpendicular to c, with 88% of its kinetic energy on Pt. A mode can be low because its atoms are heavy, so these shares needn't show which atom is held most loosely.", "A separate calculation of its harmonic spectrum, by frozen waves, found no imaginary mode at its own wavevectors.", "The remaining notes are on the crystal's structure and ground state.", "Calculated moments can open a gap as narrow as this crystal's in one that is really a metal, as r²SCAN's do in TaSe₂, though a real gap may also be wider."]}, "run_times": {"this_property": ["Drawing of randomly displaced supercells: 1 s on 4 vCPUs (AMD EPYC).", "r²SCAN single point, 66 runs (spin-polarised): from 16 s (30 atoms, 36 k-points) to 1.8 min (50 atoms, 60 k-points) on 16 vCPUs (AMD EPYC), summing to 49 min.", "phono3py and FourPhonon, phonon Boltzmann transport with three-phonon scattering and randomly sampled four-phonon processes, after a fit of force constants to given forces (5 atoms, 2,890 three-phonon q-points): 2.2 min on 16 vCPUs (Intel Xeon).", "Together these used 14 vCPU-hours."]}}